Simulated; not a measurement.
{"formula": "Fr2NaGaCl6", "space_group": "Fm-3m", "property": "band gap", "method": {"name": "HSE06, without phonons or spin–orbit coupling, but for the values that name the coupling", "program": "dft"}, "notes": ["The change that spin–orbit coupling makes to the gap is from HSE06 made self-consistent with it.", "The remaining notes are on the crystal's structure and ground state.", "Nearly all the compounds of Fr from which the hull is built are copies of like elements' compounds, so a missing competing phase is likelier than usual."], "values": {"band_gap_eV": 4.23, "gap_type": "direct", "valence_top_at": "Γ", "conduction_bottom_at": "Γ", "least_direct_gap_eV": 4.23, "band_gap_with_spin_orbit_eV": 4.2, "least_direct_gap_with_spin_orbit_eV": 4.2}, "structure": {"cell": {"a": 10.334}, "sites": [["Fr", "8c", 0.25, 0.25, 0.25], ["Na", "4a", 0, 0, 0], ["Ga", "4b", 0.5, 0.5, 0.5], ["Cl", "24e", 0.2692, 0, 0]], "relaxed_in": "r²SCAN+rVV10", "starting_structure": "a guess, made by putting other elements into another crystal's structure, with its cell estimated from like compounds, by learned potentials and a fit to DFT's volumes"}, "ground_state": {"method": "r²SCAN+rVV10", "program": "dft", "energy_above_hull_meV_per_atom": 10, "band_gap_eV": 3.36, "band_gap_with_spin_orbit_eV": 3.34, "magnetic_order": "none"}, "notes_on_the_results": {"on_the_method": {"known_error": "In our tests on ten ionic halides to which it gave 4 to 6 eV, HSE06 was 1.1 to 2.6 eV narrower than the measured band gap."}}, "run_times": {"this_property": ["HSE06 single point with band energies (10 atoms, 3×3×3 k-mesh, bands at 3 k-points): 19 s on 16 vCPUs (Intel Xeon).", "HSE06 single point (10 atoms, 16 k-points): 10 s on 16 vCPUs (Intel Xeon).", "HSE06+SOC single point (10 atoms, 16 k-points): 68 s on 32 vCPUs (Intel Xeon).", "Together these used 44 vCPU-minutes."]}}